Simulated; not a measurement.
{"formula": "MgV4O10·4H2O", "space_group": "P-1", "property": "band gap and magnetic moments under pressure", "method": {"name": "r²SCAN+U (U = 1 eV on V), from cells of slightly less and more volume with the shape and atoms relaxed, at 0 K", "program": "dft", "known_error": "In our tests of r²SCAN on nine mostly stiff crystals without moments, the gap's dE/d ln V was on average 1.0 eV from the measured one and its dE/dP 7 meV per GPa, though a soft crystal's error per GPa can be many times that, and those tests say nothing of a magnet's slopes."}, "notes": ["The remaining notes are on the crystal's structure and ground state.", "r²SCAN+U can choose the wrong magnetic order, or give one to a crystal that really has none.", "A U can give moments to a compound with one d electron that really has none, as it does the metal SrVO₃, and VO₂, whose ions really pair."], "caution": "Some of these results are doubtful; see the notes after them.", "structure": {"cell": {"a": 6.292, "b": 6.467, "c": 7.958, "alpha": 85.46, "beta": 67.28, "gamma": 78.93}, "sites": [["Mg", "1a", 0, 0, 0], ["V", "2i", 0.226, 0.3388, 0.3994], ["V", "2i", 0.2756, 0.8202, 0.5328], ["O", "2i", 0.1146, 0.6279, 0.51], ["O", "2i", 0.1415, 0.282, 0.9177], ["O", "2i", 0.1735, 0.8914, 0.7448], ["O", "2i", 0.2497, 0.0331, 0.3949], ["O", "2i", 0.2777, 0.8701, 0.0687], ["O", "2i", 0.3423, 0.3857, 0.1847], ["O", "2i", 0.4324, 0.2899, 0.5314], ["H", "2i", 0.1889, 0.3562, 0.9948], ["H", "2i", 0.2498, 0.2948, 0.7928], ["H", "2i", 0.3059, 0.9236, 0.1674], ["H", "2i", 0.415, 0.7735, -0.0062]], "relaxed_in": "r²SCAN+U (U = 1 eV on V)", "starting_structure": "a calculated one from the Materials Project"}, "values": {"gap_slope_with_pressure_meV_per_GPa": -6.8, "gap_slope_with_log_volume_eV": 0.25, "least_direct_gap_slope_with_log_volume_eV": 0.16, "log_moment_slope_with_log_volume": 0.04, "hydrostatic_bulk_modulus_GPa": 37.0}, "ground_state": {"method": "r²SCAN+U", "program": "dft", "energy_above_hull_meV_per_atom": 0, "band_gap_eV": 1.78, "magnetic_order": "ferromagnetic", "kind_of_order_is_decided_in_this_method": false}, "notes_on_the_results": {"notes": ["With 2% less and more volume (steps of 0.02 in ln V), and the shape and atoms relaxed, in the same magnetic order, the pressure changes by +0.80 and −0.68 GPa, which is a bulk modulus of 37.0 GPa. Each 1% of volume changes a by 0.26%, b by 0.30% and c by 0.34%, and the angles too.", "The r²SCAN+U gap changes by −6 meV when squeezed and by +4 meV when stretched, so dE/d ln V is 0.25 eV and dE/dP is −6.8 meV per GPa.", "The least direct gap changes by −4 meV when squeezed and by +3 meV when stretched, so its dE/d ln V is 0.16 eV and its dE/dP is −4.3 meV per GPa.", "The integral of the spin density's size, which is 0.10 μB per atom, changes by −0.09% when squeezed and by +0.07% when stretched, so d ln m/d ln V is 0.04. The net moment doesn't change.", "A slope of under 1 eV in the volume is within the method's error, so even its sign is unsure.", "The remaining notes are on the crystal's structure and ground state.", "The magnetic order is undecided, since the lowest states are too close to rank with confidence.", "The gap depends on the order: in r²SCAN+U and on the same k-points, another state, with opposed spins and no net moment, has a gap that is 0.21 eV wider."]}, "run_times": {"this_property": ["r²SCAN+U relaxation in a fixed cell, 9 runs (27 atoms, 144 k-points, spin-polarised): from 49 s (2 steps) to 2.5 min (7 steps) on 16 vCPUs (AMD EPYC), summing to 16 min.", "r²SCAN+U single point with band energies, 3 runs (27 atoms, 144 k-points, bands at 99 k-points, spin-polarised): 47 to 69 s each on 16 vCPUs (AMD EPYC), summing to 2.9 min.", "Together these used 5.1 vCPU-hours."]}}